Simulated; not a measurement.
{"formula": "KPr(SeO4)2", "space_group": "P2_1/c", "property": "elastic stiffness", "method": {"name": "r²SCAN, from the stresses under strains of about 1% with the atoms relaxed, at 0 K", "program": "our DFT code", "known_error": "In our tests of r²SCAN on semiconductors and insulators without moments, the bulk modulus was typically 6% from the measured one (167 crystals), and the shear modulus 4%, mostly too high (57)."}, "notes": ["The constants are the independent ones, in Voigt's notation, with x along a and y in the plane of a and b.", "The first three moduli are a polycrystal's, as Hill's means of Reuss's and Voigt's bounds, and they give the sound speeds and the Debye temperature. The hydrostatic bulk modulus is a single crystal's, in the limit of zero pressure. The minimum conductivity is Cahill's estimate of what vibrations alone would carry in the same solid fully disordered, at high temperature, and isn't the crystal's.", "An elastically stable crystal can still have unstable vibrations.", "With 4f held in the core, any softening from those electrons' order or their response to a strain is left out. In our tests on 19 such crystals of trivalent lanthanides, eight of them elements, the bulk modulus was typically 4% from the measured one.", "The remaining notes are on the crystal's structure and ground state.", "Pr is calculated as trivalent, with its 4f electrons held in the core, so their moment and levels are left out. Its PAW file is pslibrary's, regenerated with an added f projector that was set by agreement with VASP.", "Pr's filled 4f level can really lie above the anions' bands, and narrow the gap greatly.", "The gap in r²SCAN is usually too narrow, unless a real 4f level lies inside it."], "values": {"bulk_modulus_GPa": 41.4, "shear_modulus_GPa": 25.1, "young_modulus_GPa": 62.6, "poisson_ratio": 0.25, "elastically_stable": true, "elastic_constants_GPa": {"C11": 48.1, "C12": 24.0, "C13": 28.3, "C22": 98.2, "C23": 21.3, "C33": 96.9, "C44": 26.8, "C55": 25.9, "C66": 22.4, "C15": 0.0, "C25": -2.1, "C35": 7.0, "C46": -2.7}, "density_g_per_cm3": 4.3, "hydrostatic_bulk_modulus_GPa": 39.4, "bulk_modulus_bounds_GPa": [39.4, 43.4], "shear_modulus_bounds_GPa": [23.8, 26.3], "universal_anisotropy_index": 0.62, "bulk_over_shear_modulus": 1.65, "young_moduli_along_x_y_z_GPa": [36.4, 85.3, 77.7], "linear_compressibilities_along_x_y_z_per_TPa": [15.3, 5.4, 4.72], "longitudinal_sound_speed_km_per_s": 4.17, "transverse_sound_speed_km_per_s": 2.42, "mean_sound_speed_km_per_s": 2.68, "debye_temperature_K": 324, "minimum_lattice_thermal_conductivity_W_per_m_K": 0.82}, "structure": {"cell": {"a": 8.755, "b": 7.396, "c": 11.131, "beta": 91.66}, "sites": [["K", "4e", 0.066, 0.1439, 0.3414], ["Pr", "4e", 0.4421, 0.6662, 0.652], ["Se", "4e", 0.2162, 0.6581, 0.4102], ["Se", "4e", 0.3075, 0.1636, 0.6078], ["O", "4e", 0.0871, 0.5166, 0.3646], ["O", "4e", 0.1238, 0.1465, 0.6027], ["O", "4e", 0.1916, 0.7463, 0.0423], ["O", "4e", 0.2468, 0.6839, 0.8088], ["O", "4e", 0.3608, 0.1601, 0.1937], ["O", "4e", 0.3813, 0.5521, 0.443], ["O", "4e", 0.3749, 0.168, 0.4721], ["O", "4e", 0.3969, 0.5001, 0.1859]], "relaxed_in": "r²SCAN", "starting_structure": "a measured one from the Crystallography Open Database"}, "ground_state": {"method": "r²SCAN", "program": "our DFT code", "energy_above_hull_meV_per_atom": 0, "magnetic_order_without_4f_moments": "none"}, "run_times": {"this_property": ["Our DFT code, r²SCAN relaxation in a fixed cell for the elastic constants, 9 runs (48 atoms, 32 k-points): from 26 s to 2.6 min (both of those: 6 steps) on 16 vCPUs, summing to 12 min."]}}